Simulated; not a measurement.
{"formula": "Cr2O3", "space_group": "Ia-3", "property": "electric field gradients and quadrupole couplings", "method": {"name": "r²SCAN+U (U = 1 eV on Cr)", "program": "dft", "known_error": "In our tests on 74 crystals, none a known magnet or with a U, 83 quadrupole couplings lay typically 10% from the measured ones, but small ones can be far off, and in four salts with nearly degenerate d orbitals Fe's Mössbauer splittings were mostly 1.6 to 3 times too large."}, "notes": ["The gradients are for atoms at rest. Vzz is the tensor's principal value of largest size. A coupling is the size of eQVzz/h, for the isotope's tabulated quadrupole moment Q (Stone, IAEA, INDC(NDS)-0833, 2021). A site's number counts its element's sites in the structure's order.", "The gradients are those of the magnetic state, whose order, uneven filling of the orbitals or slight distortion can give a site a gradient or an asymmetry that the structure's symmetry forbids. Where it makes a site's atoms differ, the largest is given. An NQR line leaves out the hyperfine field of that order, which would split it.", "The remaining notes are on the crystal's structure and ground state.", "In our tests on oxides, the gap in r²SCAN with a U missed measured ones by 0.5 eV on average, and was about as often too wide as too narrow.", "r²SCAN+U can choose the wrong magnetic order, or give one to a crystal that really has none."], "values": {"sites": {"Cr1": {"Vzz_1e21_V_per_m2": 2.41, "asymmetry": 0.0, "isotope": "53Cr", "quadrupole_coupling_size_MHz": 8.73, "highest_NQR_line_MHz": 4.36}, "Cr2": {"Vzz_1e21_V_per_m2": 3.76, "asymmetry": 0.27, "isotope": "53Cr", "quadrupole_coupling_size_MHz": 13.7, "highest_NQR_line_MHz": 6.91}, "O": {"Vzz_1e21_V_per_m2": -2.74, "asymmetry": 0.12, "Vzz_axis": "at 71° to its shortest bond (to Cr)", "isotope": "17O", "quadrupole_coupling_size_MHz": 1.7, "highest_NQR_line_MHz": 0.508}}}, "structure": {"cell": {"a": 9.292}, "sites": [["Cr", "8a", 0, 0, 0], ["Cr", "24d", 0.2892, 0, 0.25], ["O", "48e", 0.0923, 0.1402, 0.6348]], "relaxed_in": "r²SCAN+U (U = 1 eV on Cr)", "starting_structure": "a calculated one from the Alexandria database"}, "ground_state": {"method": "r²SCAN+U", "program": "dft", "energy_above_hull_meV_per_atom": 65, "magnetic_order": "ferromagnetic"}, "notes_on_the_results": {"notes": ["Among the atoms of O, Vzz lies along 12 different directions.", "By Löwdin's projections, O's p orbital along the axis of Vzz holds 1.72 electrons, and the two across it 1.67 each on average. These counts move charge from anions to cations, so they compare only between sites with like neighbours, and to about 0.03 electron. In our tests an imbalance of under 0.2 electron followed the gradient poorly.", "The remaining notes are on the crystal's structure and ground state.", "The crystal lies 65 meV per atom above another structure of this formula, a measured one (COD 9015000) in space group R-3c.", "The gap depends on the magnetic order: on the k-points of the final runs in r²SCAN+U, an order with opposed spins at +4.9 meV per Cr has a gap about 0.5 eV wider than the given order's."]}, "run_times": {"this_property": ["r²SCAN+U single point with electric field gradients (40 atoms, 108 k-points, spin-polarised): 17 s on 16 vCPUs (AMD EPYC).", "r²SCAN+U single point (40 atoms, 108 k-points, spin-polarised): 73 s on 16 vCPUs (Intel Xeon).", "Together these used 24 vCPU-minutes."]}}